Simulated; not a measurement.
{"formula": "YCo2Al2", "space_group": "I4/mmm", "property": "magnetic ground state among collinear orders", "method": {"name": "r²SCAN", "program": "dft", "known_error": "On metals of V to Ni other than oxides and halides in our tests, it told rightly whether a magnet has a net moment or is an antiferromagnet in 82 of 96, made strong magnets' net moments 14% too large on average, and gave moments to 13 of 22 that have no magnetic order. Its competing phases and elements may have used any of our builds. Put on one zero, their energies agreed within 0.13 meV per atom in nine of ten, but about one magnetic run in fifty ended in another state."}, "notes": ["The moments are spins alone, and a site's is that within a sphere whose radius is about 0.4 of its atom's shortest bond.", "r²SCAN puts the magnetic metals Cr, Fe and Co too low in energy beside many of their compounds, so one that has been made can seem unstable, most of all where that element is among its competing phases.", "Plain r²SCAN's moments in the antiferromagnetic metals that we tested were about right where the measured ones are large, but 1 to 2 μB too high where those are about 2 μB or less. Plain r²SCAN also gives moments, small or large, to many metals that have no magnetic order."], "caution": "Some of these results are doubtful; see the notes after them.", "values": {"magnetic_order": "antiferromagnetic", "kind_of_order_is_decided_in_this_method": true, "net_moment_μB_per_formula_unit": 0.0, "site_moments_μB": {"Co": [1.1, -1.1]}, "list_of_orders": [{"order": "the ground state's order (spins opposed in half of the Co–Co pairs at 3.98 Å and 3/4 at 4.00 Å)", "energy_meV_per_magnetic_atom": -47}, {"order": "spins opposed in half of the Co–Co pairs at 3.98 Å and half at 4.00 Å", "energy_meV_per_magnetic_atom": -35}, {"order": "spins opposed in all of the Co–Co pairs at 3.98 Å and half at 4.00 Å", "energy_meV_per_magnetic_atom": -24}, {"order": "spins opposed in none of the Co–Co pairs at 3.98 Å and all at 4.00 Å (0.8 μB on Co)", "energy_meV_per_magnetic_atom": -23}, {"order": "parallel spins (0.4 μB on Co)", "energy_meV_per_magnetic_atom": 0}]}, "structure": {"cell": {"a": 4.032, "c": 9.936}, "sites": [["Y", "2a", 0, 0, 0], ["Co", "4e", 0, 0, 0.3908], ["Al", "4d", 0, 0.5, 0.25]], "relaxed_in": "r²SCAN", "starting_structure": "a calculated one from the Alexandria database"}, "ground_state": {"method": "r²SCAN", "program": "dft", "energy_above_hull_meV_per_atom": 110}, "notes_on_the_results": {"notes": ["By their coarse meshes of k-points, the list's energies can be several meV off.", "Spins are parallel out to 2.17 Å, and opposed in 3/4 of the Co–Co pairs at 3.99 Å and in half at 4.03 Å.", "This is the lowest state found from 11 collinear starts. The list's distances and energies, per Co, are from rougher runs with fewer k-points, on the structure relaxed from parallel spins. With the two compared states relaxed and with the full k-points, this state lies 51 meV per Co below parallel spins. The list leaves out the state without moments, which lies at +7.6.", "In its magnetic order, a distortion strains the crystal by up to 0.8%, which is averaged out in the structure that is given."]}}